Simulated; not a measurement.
{"formula": "CsIO3", "space_group": "R3m", "property": "relaxed structure and ground state", "method": {"name": "vdW-DF3-opt2", "program": "VASP 6.6.1", "in_general": "The crystal is relaxed with density functional theory in VASP, a plane-wave PAW code, using vdW-DF3-opt2, a nonlocal van der Waals functional, with spin. DFT starts from a learned potential's guess (PET-MAD or PET-OMat) where that lies near the starting structure, and from the starting structure too where the guess goes far. A few collinear magnetic orders are tried wherever a moment survives, and the relaxation keeps the starting symmetry unless such an order lowers it. All this is at 0 K, for perfectly ordered crystals, without zero-point energy, spin–orbit coupling or a Hubbard U. VASP gives the energies, forces and stresses, and our own optimiser moves the atoms and the cell, with the stress corrected for the finite cutoff."}, "values": {"volume_Å3_per_atom": 19.72, "density_g_per_cm3": 5.18, "formation_energy_eV_per_atom": -1.11, "band_gap_eV": 2.77, "least_direct_gap_eV": 2.77, "magnetic_order": "none"}, "structure": {"cell": {"a": 6.525, "c": 8.023}, "sites": [["Cs", "3a", 0, 0, 0], ["I", "3a", 0, 0, 0.4815], ["O", "9b", 0.1434, 0.8566, 0.3741]], "relaxed_in": "vdW-DF3-opt2", "starting_structure": "a calculated one from the Open Quantum Materials Database", "before_relaxation": {"space_group": "R3m", "cell": {"a": 6.53, "c": 8.004}, "sites": [["Cs", "3a", 0, 0, 0], ["I", "3a", 0, 0, 0.4803], ["O", "9b", 0.1435, 0.8565, 0.373]]}}, "notes_on_the_results": {"notes": ["Relaxed CsIO₃: space group R3m, 5 atoms in the primitive cell, 19.72 Å³ per atom, 5.18 g/cm³", "Neighbours: Cs has 12 O (3 at 3.18, 6 at 3.29 and 3 at 3.41 Å) [CsO₁₂ cuboctahedron]. I has 3 O at 1.84 Å [IO₃ trigonal pyramid]. O has 1 I at 1.84 Å and 4 Cs (1 at 3.18, 2 at 3.29 and 1 at 3.41 Å).", "Formation energy: −1.110 eV per atom, from bcc Cs (space group Im-3m), solid I₂ (space group Cmce) and O₂ molecules.", "Magnetism: no moments survive from a start with parallel spins.", "Band gap (vdW-DF3-opt2): 2.77 eV, direct, at the zone-boundary point k = (0, 0, 1.5). Here k is in the reciprocal axes of the conventional cell."]}, "run_times": {"this_calculation": ["VASP, vdW-DF3-opt2 single point, 2 runs (5 atoms): 28 s (256 k-points) and 30 s (54 k-points, spin-polarised, light settings) on 16 vCPUs.", "The learned potential PET-OMat, finite-difference Hessian to precondition DFT's relaxation (5 atoms): 7 s on 4 vCPUs (Intel Xeon).", "VASP, vdW-DF3-opt2 relaxation (5 atoms, 54 k-points, 4 steps): 61 s on 16 vCPUs (Intel Xeon).", "VASP, vdW-DF3-opt2 single point with band energies (5 atoms, 108 k-points, bands at 115 k-points): 42 s on 16 vCPUs (Intel Xeon).", "Together these used 43 vCPU-minutes."]}}